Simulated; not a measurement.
{"formula": "RbAgO", "space_group": "I4/mmm", "property": "band gap under pressure", "method": {"name": "r²SCAN, from cells of slightly less and more volume with the shape and atoms relaxed, at 0 K", "program": "dft", "known_error": "In our tests of r²SCAN on nine mostly stiff crystals without moments, the gap's dE/d ln V was on average 1.0 eV from the measured one and its dE/dP 7 meV per GPa, though a soft crystal's error per GPa can be many times that."}, "notes": ["The remaining notes are on the crystal's structure and ground state.", "r²SCAN puts Cu's and Ag's filled d levels too high, so such a compound's gap is typically 0.8 to 1.5 eV too narrow, and can close."], "structure": {"cell": {"a": 10.043, "c": 5.794}, "sites": [["Rb", "8i", 0.3144, 0, 0], ["Ag", "8h", 0.3549, 0.3549, 0], ["O", "8j", 0.2111, 0.5, 0]], "relaxed_in": "r²SCAN", "starting_structure": "a measured one from the Crystallography Open Database"}, "values": {"gap_slope_with_pressure_meV_per_GPa": 46.7, "gap_slope_with_log_volume_eV": -1.36, "least_direct_gap_slope_with_log_volume_eV": -1.43, "hydrostatic_bulk_modulus_GPa": 29.1}, "ground_state": {"method": "r²SCAN", "program": "dft", "energy_above_hull_meV_per_atom": 0, "band_gap_eV": 1.85, "magnetic_order": "none"}, "notes_on_the_results": {"notes": ["With 2% less and more volume (steps of 0.02 in ln V), and the shape and atoms relaxed, the pressure changes by +0.61 and −0.56 GPa, which is a bulk modulus of 29.1 GPa. Each 1% of volume changes a by 0.32% and c by 0.36%.", "The r²SCAN gap changes by +27 meV when squeezed and by −27 meV when stretched, so dE/d ln V is −1.36 eV and dE/dP is 46.7 meV per GPa.", "The least direct gap changes by +29 meV when squeezed and by −29 meV when stretched, so its dE/d ln V is −1.43 eV and its dE/dP is 49.2 meV per GPa."]}, "run_times": {"this_property": ["r²SCAN relaxation in a fixed cell, 5 runs (12 atoms, 160 k-points): from 6 s (1 step) to 18 s (4 steps) on 16 vCPUs (AMD EPYC), summing to 55 s.", "r²SCAN single point with band energies, 3 runs (12 atoms, 32 k-points, bands at 34 k-points): 17 s each on 4 vCPUs (AMD EPYC), summing to 51 s.", "Together these used 18 vCPU-minutes."]}}